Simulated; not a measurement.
{"formula": "C12H10Br2Te", "space_group": "I4_1", "property": "refractive index and optical absorption", "method": {"name": "r²SCAN+rVV10 by independent particles, moved to HSE06's gap, without excitons, local fields, phonons or spin–orbit coupling", "program": "dft", "known_error": "In our tests on three crystals of molecules or rare-gas atoms the refractive index was 6 to 9% too high, partly because their relaxed cells are denser than the measured ones."}, "notes": ["Local fields, which are strong in a molecule or a molecular ion, would lower the index most along its bonds, and can halve the birefringence. If p, d or f levels of Te form a band edge, spin–orbit coupling mixes them, which can shrink the spread between polarisations.", "The onsets rest on HSE06's gap, which is too narrow in such crystals, and leave out excitons, which lower a real edge and so take back much of that error, or reverse it. In our two tests, that gap lay 0.3 and 0.4 eV above the measured edge of absorption.", "Coordinates of k are in the reciprocal axes of the conventional cell.", "The remaining notes are on the crystal's structure and ground state.", "In a crystal of molecules, the gap in r²SCAN+rVV10 was typically 35 to 45% narrower than by G₀W₀ in our tests."], "caution": "Some of these results are doubtful; see the notes after them.", "structure": {"cell": {"a": 11.363, "c": 9.444}, "sites": [["C", "8b", 0.0043, 0.6406, 0], ["C", "8b", 0.0047, 0.8284, 0.1853], ["C", "8b", 0.0828, 0.3522, 0.1032], ["C", "8b", 0.082, 0.2573, 0.1961], ["C", "8b", 0.0914, 0.8201, 0.0822], ["C", "8b", 0.0915, 0.7258, 0.9881], ["H", "8b", 0.0053, 0.9015, 0.259], ["H", "8b", 0.0815, 0.1508, 0.8616], ["H", "8b", 0.1135, 0.6595, 0.3245], ["H", "8b", 0.1491, 0.251, 0.2771], ["H", "8b", 0.1594, 0.7192, 0.9082], ["Te", "4a", 0, 0, 0.6001], ["Br", "8b", 0.0088, 0.2378, 0.5946]], "relaxed_in": "r²SCAN+rVV10", "starting_structure": "a measured one from the Crystallography Open Database"}, "values": {"refractive_index_at_long_wavelengths": 1.99, "electronic_permittivity": 3.97, "refractive_index_at_589_nm": 2.09, "refractive_index_at_589_nm_by_polarisation": {"across c": 2.17, "along c": 1.91}, "birefringence_at_long_wavelengths": 0.21, "birefringence_at_589_nm": 0.267, "abbe_number": 13, "onset_of_direct_absorption_at_1_per_μm_eV": 3.74, "onset_above_band_gap_eV": 0.16, "onset_of_direct_absorption_at_10_per_μm_eV": 3.74, "direct_absorption_at_589_nm_per_μm": 0, "efficiency_of_an_ideal_solar_cell_0.5_μm_thick_by_direct_absorption_percent": 0.4}, "ground_state": {"method": "r²SCAN+rVV10", "program": "dft", "energy_above_hull_meV_per_atom": 165, "magnetic_order": "none"}, "notes_on_the_results": {"notes": ["Every transition is moved up by 0.60 eV, which makes the least direct gap 3.74 eV, as in HSE06. The band gap in HSE06 is 3.58 eV, and without phonons nothing is absorbed between the two.", "The transition across r²SCAN+rVV10's least direct gap, at a point near k = (0, 0, 0.44), is allowed: its Kane energy 2|p|²/m is 1.13 eV, as a mean over polarisations (1.7 across c and 0.00 along c). Another strong transition lies only 0.06 eV higher, and isn't counted.", "Some polarisation reaches 1 per μm at 3.74 eV, and at 3.85 eV all of them do, a spread of 0.11 eV. By axis, it is first reached at 3.74 eV across c and 3.85 eV along c.", "Up to 11 eV, the mean ε₂, smoothed by 0.1 eV, has peaks of 3.8 at 3.9 eV, 5.6 at 5.0 eV, 7.4 at 6.0 eV and 2.7 at 8.4 eV.", "Spin–orbit coupling, which is left out, narrows the least direct gap by 0.14 eV, and may move the onsets by as much."]}, "run_times": {"this_property": ["HSE06 single point with band energies (50 atoms, 3×3×3 k-mesh, bands at 5 k-points): 36 s on 16 vCPUs (AMD EPYC).", "r²SCAN+rVV10 single point with independent-particle optics (50 atoms, 3×3×3 k-mesh, 225 bands, k·p interpolation between the k-points): 19 s on 16 vCPUs (AMD EPYC).", "r²SCAN+rVV10 single point with independent-particle optics (50 atoms, 3×3×3 k-mesh, 1 k-point for the optics, 75 empty bands): 16 s on 16 vCPUs (AMD EPYC).", "Together these used 19 vCPU-minutes."]}}